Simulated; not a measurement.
{"formula": "La2NiRu", "space_group": "P2_1/m", "property": "Bader charges", "method": {"name": "r²SCAN, with Bader's analysis of the density", "program": "our DFT code", "known_error": "In our tests on over 100 crystals, our DFT code's and VASP's mean charges of an element differed by 0.01 e in the median, and by about 0.3 e at most, in perchlorates, where our DFT code's match a calculation with all the electrons."}, "notes": ["A Bader charge is not an oxidation state: in a salt it's usually smaller, and in an alloy it also counts how the atoms share the space.", "Our own script averages the atoms' charges, and gives any maximum of the density on a bond between two like atoms of a non-metal or metalloid to those atoms.", "Electrons between the atoms, as in an electride, count as an atom's unless the density has a maximum there."], "structure": {"cell": {"a": 6.152, "b": 4.003, "c": 7.926, "beta": 108.5}, "sites": [["La", "2e", 0.2225, 0.25, 0.4238], ["La", "2e", 0.2264, 0.25, 0.9374], ["Ni", "2e", 0.6395, 0.25, 0.2867], ["Ru", "2e", 0.6471, 0.25, 0.7827]], "relaxed_in": "r²SCAN", "starting_structure": "a calculated one from the Alexandria database"}, "values": {"mean_charges_e": {"La": 1.14, "Ni": -0.93, "Ru": -1.36}, "mean_basin_volumes_Å3": {"La": 23.7, "Ni": 20.2, "Ru": 25.0}}, "ground_state": {"method": "r²SCAN", "program": "our DFT code", "energy_above_hull_meV_per_atom": 44, "magnetic_order": "none"}, "run_times": {"this_property": ["Our DFT code, r²SCAN single point with Bader charges (8 atoms, 480 k-points): 17 s on 16 vCPUs (AMD EPYC)."]}}